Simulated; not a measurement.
{"formula": "C10H9NO3S", "space_group": "P-1", "property": "band gap", "method": {"name": "HSE06, without phonons or spin–orbit coupling, but for the values that name the coupling", "program": "dft", "known_error": "In our tests on crystals of molecules or rare-gas atoms, HSE06's gap was 2 to 4.6 eV narrower than our G₀W₀'s and 3.8 narrower than one measured band gap, though 0.3 above one edge of absorption."}, "notes": ["Coordinates of k are in the reciprocal axes of the conventional cell."], "structure": {"cell": {"a": 6.839, "b": 7.857, "c": 10.145, "alpha": 104.25, "beta": 93.79, "gamma": 112.57}, "sites": [["C", "2i", 0.0897, 0.2825, 0.1349], ["C", "2i", 0.1893, 0.7694, 0.4074], ["C", "2i", 0.2096, 0.4668, 0.3877], ["C", "2i", 0.211, 0.9541, 0.4706], ["C", "2i", 0.2406, 0.6574, 0.4784], ["C", "2i", 0.2897, 0.3003, 0.0767], ["C", "2i", 0.2833, 0.0251, 0.6131], ["C", "2i", 0.3138, 0.7292, 0.62], ["C", "2i", 0.3322, 0.9136, 0.6864], ["C", "2i", 0.3731, 0.1713, 0.0654], ["H", "2i", 0.0364, 0.7259, 0.942], ["H", "2i", 0.027, 0.1548, 0.1707], ["H", "2i", 0.1761, 0.0421, 0.4138], ["H", "2i", 0.3015, 0.1694, 0.6673], ["H", "2i", 0.2989, 0.0439, 0.0992], ["H", "2i", 0.3651, 0.4282, 0.0438], ["H", "2i", 0.3552, 0.6433, 0.676], ["H", "2i", 0.3885, 0.9739, 0.7969], ["H", "2i", 0.5194, 0.1916, 0.0234], ["O", "2i", 0.1315, 0.409, 0.8074], ["O", "2i", 0.2344, 0.724, 0.1435], ["O", "2i", 0.2436, 0.341, 0.4208], ["N", "2i", 0.1308, 0.4498, 0.2532], ["S", "2i", 0.0939, 0.6409, 0.2321]], "relaxed_in": "r²SCAN+rVV10", "starting_structure": "a measured one from the Crystallography Open Database"}, "values": {"band_gap_eV": 4.54, "gap_type": "direct", "valence_top_at": "zone-boundary point k = (0, 0.5, −0.5)", "conduction_bottom_at": "zone-boundary point k = (0, 0.5, −0.5)", "least_direct_gap_eV": 4.54, "band_gap_with_spin_orbit_eV": 4.54}, "ground_state": {"method": "r²SCAN+rVV10", "program": "dft", "energy_above_hull_meV_per_atom": 278, "band_gap_eV": 3.67, "magnetic_order": "none"}, "notes_on_the_results": {"notes": ["Spin–orbit coupling doesn't change the gap in r²SCAN on this structure, and so is taken not to change HSE06's.", "The remaining notes are on the crystal's structure and ground state.", "Its volume ends 8% smaller than in the measured structure from which it began. The calculation leaves out thermal and zero-point expansion."]}, "run_times": {"this_property": ["HSE06 single point with band energies (48 atoms, 18 k-points, bands at 7 k-points): 25 s on 16 vCPUs (AMD EPYC).", "r²SCAN single point, 2 runs (48 atoms): 6 s (24 k-points) and 14 s (96 k-points) on 16 vCPUs (AMD EPYC).", "r²SCAN single point with band energies, 3 runs (48 atoms, 24 k-points): from 8 s (bands at 30 k-points) to 12 s (bands at 39 k-points) on 16 vCPUs (AMD EPYC), summing to 32 s.", "r²SCAN+SOC single point with band energies (48 atoms, 24 k-points, with a search for the band edges over many further k-points): 15 s on 16 vCPUs (AMD EPYC).", "Together these used 25 vCPU-minutes.", "Of these, the runs added for a study of the band edges with spin–orbit coupling (methods run: r²SCAN, r²SCAN+SOC) used 18 vCPU-minutes.", "A calculation may also rest on runs that weren't added for it."]}}